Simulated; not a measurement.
{"formula": "V4FeRu5", "space_group": "P4/mmm", "property": "magnetic ground state among collinear orders", "method": {"name": "r²SCAN", "program": "dft", "known_error": "On metals of V to Ni other than oxides and halides in our tests, it told rightly whether a magnet has a net moment or is an antiferromagnet in 82 of 96, made strong magnets' net moments 14% too large on average, and gave moments to 13 of 22 that have no magnetic order. Its competing phases and elements may have used any of our builds. Put on one zero, their energies agreed within 0.13 meV per atom in nine of ten, but about one magnetic run in fifty ended in another state."}, "notes": ["The moments are spins alone, and a site's is that within a sphere whose radius is about 0.4 of its atom's shortest bond.", "A label such as V1 counts that element's sites, in the structure's order.", "Moments that are too large can reverse the polarisation's sign, as they do in iron.", "r²SCAN puts the magnetic metals Cr, Fe and Co too low in energy beside many of their compounds, so one that has been made can seem unstable, most of all where that element is among its competing phases.", "In our tests r²SCAN made most magnetic metals' net moments too large, a few by over half. A weak moment can be several times too large, and even a large one may not be real."], "caution": "Some of these results are doubtful; see the notes after them.", "values": {"magnetic_order": "ferrimagnetic", "kind_of_order_is_decided_in_this_method": true, "net_moment_μB_per_formula_unit": 2.14, "magnetisation_T": 0.19, "site_moments_μB": {"V1": -0.59, "V2": -0.76, "Fe": 3.35, "Ru1": 0.16, "Ru2": 0.68, "Ru3": 0.15}, "spin_polarisation_at_fermi_level_percent": -65, "list_of_orders": [{"order": "parallel spins on Fe with V1 and V2 opposed", "energy_meV_per_magnetic_atom": 0}, {"order": "spins opposed in none of the Fe–Fe pairs at 3.00 Å, none at 4.24 Å and half at 14.88 Å", "energy_meV_per_magnetic_atom": 7.2}, {"order": "spins opposed in none of the Fe–Fe pairs at 3.00 Å, none at 4.24 Å and all at 14.88 Å", "energy_meV_per_magnetic_atom": 15.3}, {"order": "parallel spins on Fe with V1 opposed", "energy_meV_per_magnetic_atom": 19.7}, {"order": "spins opposed in all of the Fe–Fe pairs at 3.00 Å, none at 4.24 Å and none at 14.88 Å", "energy_meV_per_magnetic_atom": 35}]}, "structure": {"cell": {"a": 3, "c": 14.861}, "sites": [["V", "2g", 0, 0, 0.1945], ["V", "2g", 0, 0, 0.399], ["Fe", "1a", 0, 0, 0], ["Ru", "1d", 0.5, 0.5, 0.5], ["Ru", "2h", 0.5, 0.5, 0.1022], ["Ru", "2h", 0.5, 0.5, 0.3004]], "relaxed_in": "r²SCAN", "starting_structure": "a calculated one from the Alexandria database"}, "ground_state": {"method": "r²SCAN", "program": "dft", "energy_above_hull_meV_per_atom": 8}, "notes_on_the_results": {"notes": ["By their coarse meshes of k-points, the list's energies can be several meV off.", "The polarisation is averaged over about 0.1 eV, and is negative since it favours the minority spin.", "Spins are opposed in all of the Fe–V1 pairs at 2.89 Å and in none of the Fe–Fe pairs at 3.00 Å.", "This is the lowest state found from ten collinear starts. The list's distances and energies, per V or Fe atom, are from rougher runs with fewer k-points, on the structure relaxed from parallel spins. With the two compared states relaxed and with the full k-points, the best other state of short period whose large spins aren't parallel (spins opposed in none of the pairs at 3.00 Å, none at 4.24 Å and all at 14.88 Å) lies 13.7 meV per V or Fe atom higher. An order that turns over less often, as with two layers up and two down, or unevenly, as with one spin in four, lies closer to parallel spins, at +7.0 meV per V or Fe atom with the full k-points, but isn't counted as the best other state. The list leaves out further states, from +38 up."]}}